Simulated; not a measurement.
{"formula": "Fe3TiO6", "space_group": "P1", "property": "orbital make-up of the electronic states", "method": {"name": "r²SCAN+U (U = 2.5 eV on Fe and 1.4 eV on Ti), with Löwdin's projections of the states", "program": "our DFT code", "known_error": "In our tests on eleven compounds of Cr to Ni, VASP's U, which acts on other orbitals than our DFT code's, gave the d states 1 to 9 points more of the valence edge, in one made the lowest empty state another band's, and moved the d states' centre up by up to 0.4 eV and the anion's p down by up to 0.6 in the five where those were compared, while another choice of orbitals often changes a share by 10 to 60% of itself."}, "notes": ["Our DFT code projects the states on free atoms' orbitals, made orthogonal by Löwdin's method, and our own script averages over energy, so counts and shares are approximate.", "A shell's centre is the mean energy of the middle 80% of its filled states, over all its element's atoms, and its marks are the means around their 10% and 90% points. Its count includes its share of the bonds, so a formally empty shell has one too.", "What a shell has below the lowest energy that is counted, as in the 2s bands of N, O and F, is left out, so its count can be short.", "Energies are from the valence-band top, and states are counted down to −12 eV. A shell may have gaps between its marks, so its centre is a mean and needn't be a level. Weight in a distant band can pull a mark far out, and the centre too.", "The U lowers the filled states of the shell that it acts on and raises the empty ones, so these figures depend on its size.", "The shares of the highest filled and the lowest empty state are means over any states that are degenerate with them. Those within 0.3 eV can differ, since a flatter band nearby can outweigh that state.", "The rest of the states lies in shells that aren't named, such as most elements' outer s, or in no orbital, as between the atoms. Most metals' empty p shells aren't projected on, so their neighbours' counts and shares take in part of that weight.", "The remaining notes are on the crystal's structure and ground state.", "In our tests on oxides, the gap in r²SCAN with a U missed measured ones by 0.5 eV on average, and was about as often too wide as too narrow.", "r²SCAN+U can choose the wrong magnetic order, or give one to a crystal that really has none.", "With a U, an order of the d orbitals can distort a crystal far more than it really does."], "caution": "The crystal's structure or ground state is in some doubt; see the notes after the results.", "structure": {"cell": {"a": 5.073, "b": 5.089, "c": 5.433, "alpha": 116.62, "beta": 90.93, "gamma": 119.75}, "sites": [["Fe", "1a", 0, 0, 0], ["Fe", "1a", 0.2185, 0.433, 0.6345], ["Fe", "1a", 0.7194, 0.4384, 0.1285], ["Ti", "1a", 0.5087, 0.0146, 0.5096], ["O", "1a", 0.1246, 0.5553, 0.3323], ["O", "1a", 0.3282, 0.2333, 0.8158], ["O", "1a", 0.4211, 0.215, 0.3218], ["O", "1a", 0.5992, 0.9127, 0.8181], ["O", "1a", 0.7941, 0.9155, 0.3329], ["O", "1a", 0.9122, 0.4987, 0.8107]], "relaxed_in": "r²SCAN+U (U = 2.5 eV on Fe and 1.4 eV on Ti)", "starting_structure": "a calculated one from the Materials Project"}, "values": {"filled_shells": {"Fe 3d": {"electrons_per_atom": 5.8, "centre_eV": -5.86, "lower_mark_eV": -8.1, "upper_mark_eV": -1.7}, "Ti 3d": {"electrons_per_atom": 1.9, "centre_eV": -4.96, "lower_mark_eV": -7.1, "upper_mark_eV": -2.5}, "O 2p": {"electrons_per_atom": 5.1, "centre_eV": -4.34, "lower_mark_eV": -7.0, "upper_mark_eV": -2.2}}, "shares_within_0.3_eV_of_the_valence_band_top_percent": {"Fe 3d": 87, "O 2p": 9, "Ti 3d": 2, "the rest": 1}, "shares_within_0.3_eV_of_the_conduction_band_bottom_percent": {"Fe 3d": 83, "Ti 3d": 10, "O 2p": 6, "the rest": 1}, "shares_of_the_highest_filled_state_percent": {"Fe 3d": 88, "O 2p": 10, "the rest": 1}, "shares_of_the_lowest_empty_state_percent": {"Fe 3d": 80, "Ti 3d": 13, "O 2p": 5, "the rest": 2}, "other_spins_edge_below_the_valence_band_top_eV": 1.21, "other_spins_edge_above_the_conduction_band_bottom_eV": 0.29, "top_and_bottom_have_opposite_spins": false}, "ground_state": {"method": "r²SCAN+U", "program": "our DFT code", "energy_above_hull_meV_per_atom": 20, "magnetic_order": "ferrimagnetic"}, "notes_on_the_results": {"notes": ["The remaining notes are on the crystal's structure and ground state.", "The crystal's relaxation began in space group R3 with 10 atoms in the primitive cell, and didn't keep that symmetry.", "The electrons with a U may settle in several states, and this is the lowest that a search found in this cell."]}, "run_times": {"this_property": ["Our DFT code, r²SCAN+U single point with density of states (10 atoms, 392 k-points, 2,340-point k-mesh for the density of states, spin-polarised): 3.1 min on 16 vCPUs (AMD EPYC)."]}}